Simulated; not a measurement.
{"formula": "Ba2CuGa5", "space_group": "Cmcm", "property": "plasma frequency and Fermi velocity", "method": {"name": "r²SCAN", "program": "The DFT code and BoltzTraP2 26.3.1", "known_error": "In our tests on 28 metals, its plasma frequencies missed the measured ones by 13% in the median and were mostly too high, most of all in the magnets Fe and FeSn, at 1.7 and 2.6 times the measured."}, "notes": ["BoltzTraP2 interpolated the bands from 264 irreducible k-points. The sums over the Fermi surface are at 300 K, without spin–orbit coupling. The plasma frequency is Drude's, unscreened. All electrons are taken to have one mean free path λ, which isn't calculated. Correlations that make electrons heavier are left out."], "caution": "The crystal's structure or ground state is in some doubt; see the notes after the results.", "structure": {"cell": {"a": 4.375, "b": 19.974, "c": 9.136}, "sites": [["Ba", "4a", 0, 0, 0], ["Ba", "4c", 0, 0.2162, 0.25], ["Cu", "4c", 0, 0.5717, 0.25], ["Ga", "4c", 0, 0.4264, 0.25], ["Ga", "8f", 0, 0.1634, 0.6137], ["Ga", "8f", 0, 0.3687, 0.5125]], "relaxed_in": "r²SCAN", "starting_structure": "a calculated one from the Alexandria database"}, "values": {"plasma_frequency_eV": 2.59, "rms_fermi_velocity_1e5_m_per_s": 4.01, "resistivity_times_mean_free_path_1e-16_ohm_m2": 32.0, "lowest_plasma_frequency_eV": 1.82, "highest_plasma_frequency_eV": 3.01, "resistivity_times_mean_free_path_along_best_axis_1e-16_ohm_m2": 24.1, "resistivity_times_mean_free_path_along_worst_axis_1e-16_ohm_m2": 65.5}, "ground_state": {"method": "r²SCAN", "program": "dft", "energy_above_hull_meV_per_atom": 97, "magnetic_order": "none"}, "notes_on_the_results": {"notes": ["The plasma frequency is 3.01 eV along a, 2.77 along c and 1.82 along b, with a root mean square of 2.59. On their own k-mesh, these sums have 0.40 states per eV and atom at the Fermi level.", "The resistivity times λ is 24.1 × 10⁻¹⁶ Ω m² along a, 27.0 along c and 65.5 along b, with a harmonic mean of 32.0.", "The remaining notes are on the crystal's structure and ground state.", "The crystal's relaxation moved far from the starting structure."]}, "run_times": {"this_property": ["r²SCAN single point with band energies, 5 runs (16 atoms, 120 k-points): from 20 s (bands at 51 k-points) to 72 s (bands at 264 k-points) on 16 vCPUs (Intel Xeon), summing to 4.0 min.", "BoltzTraP2, band interpolation and Boltzmann transport, 3 runs (16 atoms, 8 bands): from 4 s (51 irreducible k-points) to 4 s (264 irreducible k-points) on 4 vCPUs (AMD EPYC), summing to 12 s.", "Together these used 65 vCPU-minutes."]}}